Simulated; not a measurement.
{"formula": "Ba2PtZn2", "space_group": "C2/m", "property": "surface energy and work function", "of": {"face": "(1 0 0)", "termination": "Ba, with Zn at 0.82 Å beneath it as cut"}, "method": {"name": "r²SCAN on a slab", "program": "dft", "known_error": "In our r²SCAN tests, work functions were 0.2 eV too low on average and up to 0.7 (37 faces of 16 crystals), and five elements' mean surface energies within 21% of measurement; compounds' are untested."}, "notes": ["The surface stress is rough: in our test on one face of a metal, it went from 0.8 to 1.9 N/m with the mesh and the thickness.", "The cut breaks 14.9 Ba–Zn (3.42 to 3.57 Å) and 7.4 Ba–Pt (3.36 Å) bonds per nm², for the two new faces together.", "The slab is bare and stoichiometric. A learned potential (PET-OMat) chose its cut and starting positions, from which r²SCAN relaxed it. A reconstruction may have been missed, and no other thickness was tried.", "The values leave out spin–orbit coupling."], "structure": {"cell": {"a": 12.122, "b": 4.372, "c": 12.293, "beta": 113.5}, "sites": [["Ba", "4i", 0.0881, 0, 0.3872], ["Ba", "4i", 0.2982, 0, 0.867], ["Pt", "4i", 0.4277, 0, 0.1834], ["Zn", "4i", 0.0359, 0, 0.9088], ["Zn", "4i", 0.3722, 0, 0.3641]], "relaxed_in": "r²SCAN", "starting_structure": "a calculated one from the Alexandria database", "slab": {"atoms": 30, "thickness_A": 16.7, "surface_cell": {"a": 4.37, "b": 12.29, "gamma": 90.0}}}, "values": {"surface_energy_J_per_m2": 0.56, "work_function_eV": 2.36, "tensile_surface_stress_averaged_over_directions_N_per_m": 0.0, "outer_atoms_move_out_from_slab_middle_A": {"Ba": -0.19}}, "ground_state": {"method": "r²SCAN", "program": "dft", "energy_above_hull_meV_per_atom": 32, "magnetic_order": "none"}, "notes_on_the_results": {"notes": ["Another cut of this face gives 0.63 J/m²."]}, "run_times": {"this_property": ["The learned potential PET-OMat, first guess at the structure, which DFT may not use (10 atoms): 9 s on 4 vCPUs (AMD EPYC).", "The learned potential PET-OMat, screening and relaxations of candidate slabs, 3 runs (at most 112 atoms): from 25 s (1 face) to 5.4 min (15 faces) on 16 vCPUs (AMD EPYC), summing to 6.7 min.", "r²SCAN relaxation in a fixed cell, 4 runs (cell with vacuum): from 27 s (10 atoms, 81 k-points, 4 steps) to 2.4 min (30 atoms, 36 k-points, 5 steps) on 16 vCPUs (Intel Xeon), summing to 5.8 min.", "r²SCAN single point, 7 runs: from 26 s (10 atoms, 169 k-points, cell with vacuum) to 78 s (10 atoms, 780 k-points) on 16 vCPUs, summing to 5.8 min.", "Together these used 4.9 vCPU-hours.", "These runs were for 4 cuts of its faces together."]}}